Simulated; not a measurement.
{"formula": "CaRh2As2", "space_group": "I4/mmm", "property": "magnetic ground state among collinear orders", "method": {"name": "r²SCAN", "program": "dft", "known_error": "On metals with no moment on V to Ni or in an f shell in our tests, it told rightly whether a magnet has a net moment or is an antiferromagnet in 4 of 7, gave moments to 7 of 18 that have no magnetic order, and made weak magnets' moments several times too large. Its competing phases and elements may have used any of our builds. Put on one zero, their energies agreed within 0.13 meV per atom in nine of ten, but about one magnetic run in fifty ended in another state."}, "notes": ["The moments are spins alone, and a site's is that within a sphere whose radius is about 0.4 of its atom's shortest bond."], "caution": "Some of these results are doubtful; see the notes after them.", "values": {"magnetic_order": "antiferromagnetic", "kind_of_order_is_decided_in_this_method": false, "net_moment_μB_per_formula_unit": 0.0, "site_moments_μB": {"Rh": [0.29, -0.29]}, "list_of_orders": [{"order": "the ground state's order (spins opposed in all of the Rh–Rh pairs at 5.19 Å)", "energy_meV_per_magnetic_atom": -4.0}, {"order": "parallel spins", "energy_meV_per_magnetic_atom": 0}, {"order": "no moments", "energy_meV_per_magnetic_atom": 2.7}]}, "structure": {"cell": {"a": 4.156, "c": 10.433}, "sites": [["Ca", "2a", 0, 0, 0], ["Rh", "4d", 0, 0.5, 0.25], ["As", "4e", 0, 0, 0.3754]], "relaxed_in": "r²SCAN", "starting_structure": "a calculated one from the Open Quantum Materials Database"}, "ground_state": {"method": "r²SCAN", "program": "dft", "energy_above_hull_meV_per_atom": 38}, "notes_on_the_results": {"notes": ["By their coarse meshes of k-points, the list's energies can be several meV off.", "The magnetic order is undecided, since the lowest states are too close to rank with confidence. One of them has a net moment of 0.8 μB per formula unit, and the values are for another. Spins are parallel out to 4.16 Å, and opposed in all of the Rh–Rh pairs at 5.22 Å and in none at 5.88 Å. The spins form alternating (001) layers, 5.2 Å apart. DFT often gives a metal weak moments that the real one lacks, so this one's may not be real.", "This is the lowest state found from nine collinear starts. The list's distances and energies, per Rh, are from rougher runs with fewer k-points, on the structure relaxed from parallel spins. With the two compared states relaxed and with the full k-points, this state lies 3.2 meV per Rh below parallel spins."]}}